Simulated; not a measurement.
{"formula": "CoPS3", "space_group": "C2/m", "property": "sound speeds, the Debye temperature, and rough estimates of the thermal conductivity", "method": {"name": "Christoffel's equation for sound, starting from the crystal as relaxed in BEEF-vdW", "program": "VASP 6.6.1", "run_in": "BEEF-vdW", "by_quantity": ["Debye temperature, longitudinal speed of sound, transverse speed of sound: BEEF-vdW, from the elastic constants"], "in_general": "The elastic constants, from strained cells in the ground state's own method, give the speeds and the Debye temperature. Cahill's model gives the conductivity of a glass, and Slack's formula a rough one for the crystal, with no scattering calculated and the anharmonicity guessed from Poisson's ratio. In our test on 51 measured crystals, with r²SCAN's elastic constants, Slack's was typically off by a factor of 2.6, either way. The ground state's own program gives the stresses. Our own scripts fit the elastic constants to them, and apply the published formulas.", "caveats": ["The ground state's runs didn't search the filling of the open d or f shell, so a state of lower energy, perhaps with a gap, may have been missed."]}, "caution": "Some of these results are doubtful; see the notes after them.", "values": {"longitudinal_sound_speed_of_a_polycrystal_in_km/s": 4.03, "shear_sound_speed_of_a_polycrystal_in_km/s": 2.28, "Debye_mean_of_the_sound_speeds_in_km/s": 1.73, "highest_sound_speed_in_any_direction_in_km/s": 6.58, "lowest_sound_speed_in_any_direction_in_km/s": 0.84, "acoustic_impedance_of_a_polycrystal_in_MRayl": 12.9, "Debye_temperature_from_the_elastic_constants_in_K": 192, "least_lattice_thermal_conductivity_at_300_K_by_Cahill's_model_in_W/(m_K)": 0.63, "lattice_thermal_conductivity_at_300_K_by_Slack's_formula_in_W/(m_K)": null}, "structure": {"cell": {"a": 5.808, "b": 10.056, "c": 6.9, "beta": 106.81}, "sites": [["Co", "4g", 0, 0.1672, 0], ["P", "4i", 0.4429, 0, 0.8357], ["S", "4i", 0.2276, 0, 0.222], ["S", "8j", 0.2486, 0.175, 0.7784]], "relaxed_in": "BEEF-vdW", "starting_structure": "a calculated one from the Materials Project"}, "notes_on_the_results": {"notes": ["Sound, from the elastic constants by VASP's BEEF-vdW: in a polycrystal 4.03 km/s lengthwise and 2.28 in shear, from a bulk modulus of 29.8 GPa, a shear modulus of 16.6 GPa and a density of 3.20 g/cm³. Its acoustic impedance is 12.9 MRayl.", "The three waves' speeds in km/s are 6.55, 3.92 and 1.05 along a; 6.57, 3.92 and 0.84 along b; 2.33, 2.05 and 1.47 along c. Over all directions they range from 0.84 to 6.58.", "Debye temperature: 192 K, from a mean speed of 1.73 km/s, which is over the single crystal's directions and weights the slowest waves most.", "Cahill's model gives 0.63 W/(m K) at 300 K for the conductivity that its lattice would have as a glass, which is roughly the least that it could have.", "In BEEF-vdW it is a metal, whose electrons carry and scatter heat, so Slack's estimate is left out.", "A strain moves atoms by up to 0.06 Å, so a constant may depend on the strain's size."]}, "run_times": {"this_calculation": ["The learned potential PET-OMat, finite-difference Hessian to precondition DFT's relaxation, 9 runs (20 atoms): 13 to 14 s each on 4 vCPUs (AMD EPYC), summing to 2.1 min.", "VASP, BEEF-vdW relaxation in a fixed cell for the elastic constants, 9 runs (20 atoms, 490 k-points, spin-polarised): from 53 min (4 steps) to 5.4 h (8 steps) on 32 vCPUs, summing to 24 h.", "VASP, BEEF-vdW single point for the elastic constants (20 atoms, 490 k-points, spin-polarised): 17 min on 32 vCPUs (AMD EPYC).", "Together these used 777 vCPU-hours."]}}